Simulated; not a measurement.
{"formula": "CaMo6Te6", "space_group": "P-6", "property": "electric field gradients and quadrupole couplings", "method": {"name": "r²SCAN+rVV10", "program": "dft", "known_error": "These runs use's own PAW data, which differ from the ground state's."}, "notes": ["The gradients are for atoms at rest. Vzz is the tensor's principal value of largest size. A coupling is the size of eQVzz/h, for the isotope's tabulated quadrupole moment Q (Stone, IAEA, INDC(NDS)-0833, 2021). A site's number counts its element's sites in the structure's order.", "Spin–orbit coupling is left out, which can move the gradients at and beside Te. In our tests it moved some heavy elements' by next to nothing, and Bi's in Bi₂Se₃ by over half."], "caution": "Some of these results are doubtful; see the notes after them.", "values": {"sites": {"Ca": {"Vzz_1e21_V_per_m2": -0.35, "asymmetry": 0.0, "Vzz_axis": "along c", "isotope": "43Ca", "quadrupole_coupling_size_MHz": 0.341, "highest_NQR_line_MHz": 0.073}, "Mo1": {"Vzz_1e21_V_per_m2": 5.38, "asymmetry": 0.81, "isotope": "95Mo", "quadrupole_coupling_size_MHz": 2.86, "highest_NQR_line_MHz": 0.781}, "Mo2": {"Vzz_1e21_V_per_m2": -8.27, "asymmetry": 0.08, "isotope": "95Mo", "quadrupole_coupling_size_MHz": 4.4, "highest_NQR_line_MHz": 1.32}, "Te1": {"Vzz_1e21_V_per_m2": 12.6, "asymmetry": 0.78}, "Te2": {"Vzz_1e21_V_per_m2": -18.5, "asymmetry": 0.6}}}, "structure": {"cell": {"a": 9.116, "c": 4.577}, "sites": [["Ca", "1a", 0, 0, 0], ["Mo", "3j", 0.1938, 0.4827, 0], ["Mo", "3k", 0.1482, 0.6234, 0.5], ["Te", "3j", 0.426, 0.3656, 0], ["Te", "3k", 0.0281, 0.273, 0.5]], "relaxed_in": "r²SCAN+rVV10", "starting_structure": "a guess, made by putting other elements into another crystal's structure, and relaxing or resizing it with learned potentials"}, "ground_state": {"method": "r²SCAN+rVV10", "program": "dft", "energy_above_hull_meV_per_atom": 1, "magnetic_order": "none"}, "notes_on_the_results": {"notes": ["At Mo1, Mo2, Te1 and Te2, a coarser mesh of k-points may change the gradient by up to a quarter, or by 0.04 × 10²¹ V/m² where it is small.", "Where the asymmetry is near 1, Vzz's sign and axis say little.", "The remaining notes are on the crystal's structure and ground state.", "The ground state's bands, in r²SCAN+rVV10, touch or overlap only slightly, and that functional can close a real gap."]}, "run_times": {"this_property": ["r²SCAN+rVV10 single point with electric field gradients (13 atoms, 686 k-points): 3.9 min on 4 vCPUs (Intel Xeon).", "r²SCAN+rVV10 single point with electric field gradients on a coarser k-mesh as a check (13 atoms, 396 k-points): 2.0 min on 4 vCPUs (Intel Xeon).", "Together these used 24 vCPU-minutes."]}}